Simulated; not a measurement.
{"formula": "ScCuSn", "space_group": "P6_3mc", "property": "electric field gradients and quadrupole couplings", "method": {"name": "r²SCAN", "program": "dft", "known_error": "In our tests on 74 crystals, 83 quadrupole couplings of various elements lay typically 10% from the measured ones, and within 25% four times in five, though small ones can be far off."}, "notes": ["The gradients are for atoms at rest. Vzz is the tensor's principal value of largest size. A coupling is the size of eQVzz/h, for the isotope's tabulated quadrupole moment Q (Stone, IAEA, INDC(NDS)-0833, 2021).", "Spin–orbit coupling is left out, which can move the gradients at and beside Sn. In our tests it moved some heavy elements' by next to nothing, and Bi's in Bi₂Se₃ by over half."], "caution": "Some of these results are doubtful; see the notes after them.", "values": {"sites": {"Sc": {"Vzz_1e21_V_per_m2": -0.85, "asymmetry": 0.0, "isotope": "45Sc", "quadrupole_coupling_size_MHz": 4.5, "highest_NQR_line_MHz": 0.964}, "Cu": {"Vzz_1e21_V_per_m2": -0.35, "asymmetry": 0.0, "Vzz_axis": "along c (towards a neighbouring Sn)", "isotope": "63Cu", "quadrupole_coupling_size_MHz": 1.89, "highest_NQR_line_MHz": 0.943}, "Sn": {"Vzz_1e21_V_per_m2": 6.82, "asymmetry": 0.0}}}, "structure": {"cell": {"a": 4.379, "c": 6.893}, "sites": [["Sc", "2a", 0, 0, 0], ["Cu", "2b", "1/3", "2/3", 0.1644], ["Sn", "2b", "1/3", "2/3", 0.7684]], "relaxed_in": "r²SCAN", "starting_structure": "a calculated one from the Materials Project"}, "ground_state": {"method": "r²SCAN", "program": "dft", "energy_above_hull_meV_per_atom": 18, "magnetic_order": "none"}, "notes_on_the_results": {"notes": ["By Löwdin's projections, Cu's d orbitals hold 9.72 electrons, and dxy + dx²−y² − (dxz + dyz)/2 − dz² is −0.04, with z along the axis of Vzz. These counts move charge from anions to cations, so they compare only between sites with like neighbours, and to about 0.03 electron. A positive imbalance makes Vzz more positive, but uneven p orbitals, which aren't counted, often outweigh it.", "At Sc and Sn, a coarser mesh of k-points may change the gradient by up to a quarter, or by 0.04 × 10²¹ V/m² where it is small.", "The remaining notes are on the crystal's structure and ground state.", "The crystal lies 18 meV per atom above another structure of this formula, one built by analogy with a form of ScAuSn, in space group F-43m."]}, "run_times": {"this_property": ["r²SCAN single point with electric field gradients (6 atoms, 4,332 k-points): 21 s on 16 vCPUs (AMD EPYC).", "r²SCAN single point with electric field gradients (6 atoms, 2,025 k-points): 27 s on 4 vCPUs (AMD EPYC).", "r²SCAN single point (6 atoms, 847 k-points): 17 s on 4 vCPUs (AMD EPYC).", "Together these used 8.5 vCPU-minutes."]}}